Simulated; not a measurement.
{"formula": "NaCoScCl6", "space_group": "P-31c", "property": "band gap", "method": {"name": "HSE06, without phonons or spin–orbit coupling", "program": "dft", "known_error": "In our tests on 44 magnetic insulators of 3d metals, HSE06 missed the measured gap, mostly an edge of absorption, by 0.7 eV on average, and was usually too wide."}, "notes": ["HSE06's band edges were sought on its k-mesh, at points where the ground state's bands lie at or near their edges, and where its own levels pointed to a narrower gap. So a place that symmetry doesn't fix is usually taken from those bands, and is only rough.", "Excitations within a partly filled d shell can absorb light far below this gap.", "Coordinates of k are in the reciprocal axes of the conventional cell.", "The remaining notes are on the crystal's structure and ground state.", "r²SCAN+U can choose the wrong magnetic order, or give one to a crystal that really has none."], "caution": "The crystal's structure or ground state is in some doubt; see the notes after the results.", "values": {"band_gap_eV": 4.43, "gap_type": "direct", "valence_top_at": "near k = (0.35, 0.29, 0)", "conduction_bottom_at": "near k = (0.35, 0.29, 0)", "least_direct_gap_eV": 4.43, "sizes_of_the_largest_moments_within_atomic_spheres_μB": {"Co": 2.7}}, "structure": {"cell": {"a": 6.366, "c": 12.25}, "sites": [["Na", "2b", 0, 0, 0], ["Co", "2c", "1/3", "2/3", 0.25], ["Sc", "2d", "2/3", "1/3", 0.25], ["Cl", "12i", 0.0038, 0.3593, 0.1364]], "relaxed_in": "r²SCAN+U (U = 2.3 eV on Co)", "starting_structure": "a calculated one from the Alexandria database"}, "ground_state": {"method": "r²SCAN+U", "program": "dft", "energy_above_hull_meV_per_atom": 3, "band_gap_eV": 3.42, "magnetic_order": "ferromagnetic", "kind_of_order_is_decided_in_this_method": false}, "notes_on_the_results": {"notes": ["Both edges belong to the minority spin.", "The valence bands are as high at M, to within 0.01 eV.", "The remaining notes are on the crystal's structure and ground state.", "The magnetic order is undecided, since the lowest states are too close to rank with confidence."]}, "run_times": {"this_property": ["HSE06 single point with band energies (18 atoms, 18 k-points, bands at 3 k-points, spin-polarised): 80 s on 16 vCPUs (Intel Xeon)."]}}